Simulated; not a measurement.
{"series": "A free film of hexagonal (P-3m1) La2O3 with (10-11) faces, 6 layers of cations thick, in a 2×1 cell, at its crystal's own lattice, with n × (H2O taken up) on each face of the cell", "what_changes": "the number n", "about": "These values are gathered from the members' own records, and the series may have further members that aren't given here. A pair of members is compared in the methods that have both. The methods disagree on it if two put it in opposite orders, each by more than any stated margin, and it's otherwise too close to tell if one is within that margin. Signs are counted likewise. A percentage is null where the mean size is within the margin. Agreement between methods doesn't show that they're right.", "quantities": [{"quantity": "the mean surface energy of its two faces, against free H2O at 0 K, in J/m²", "methods_and_checks": ["Single points, in VASP unless another code is named, on r²SCAN+rVV10 structures that the learned potential PET-MAD searched, at 0 K with static nuclei. One-shot HSE06 is HSE06's energy and levels on r²SCAN+rVV10's orbitals, without self-consistency. r²SCAN+rVV10's adsorption energies of water, with no vibrations, against 10 heats measured on oxides' powders: 39% off on average (our mark is 25%), and 10 are too large in size; the changes between them are 59% off (mark 50%), and 26 of 33 go the right way. This missed our marks. r²SCAN+rVV10's adsorption energies of water and ammonia, with no vibrations, against 6 from thermal desorption off single faces of TiO2 and MgO: 24% off on average (our mark is 25%), and 5 are too large in size; the changes between them are 40% off (mark 50%), and 6 of 6 go the right way. This met our marks. r²SCAN+rVV10's surface energies with water, against 7 measured on powders: 62% off on average (our mark is 25%), and 0 are too large in size; the changes between them are 92% off (mark 50%), and 13 of 17 go the right way. This missed our marks. A search with twice the effort, from another seed, found a lower form, by over 0.02 J/m², in 3 of 34 films with an ending or moved ions that keep their phase. The largest gain was 0.09 J/m², or 8% of their mean surface energy. The records give the forms so found, but a film with no such start may have missed as much."], "members": [{"member": "n = 3", "r²SCAN+rVV10": -0.307, "r²SCAN": -0.409, "PBEsol": -0.349, "LDA": -0.461, "one-shot HSE06": -0.411}, {"member": "n = 5", "r²SCAN+rVV10": -0.902, "r²SCAN": -0.925, "PBEsol": -0.848, "LDA": -1.162, "one-shot HSE06": -0.83}], "agreement": {"margin": 0.02, "all methods": {"on_each_member's_sign": {"agree": 2, "disagree": 0}, "on_each_pair's_order": {"agree": 1, "disagree": 0}}, "r²SCAN against r²SCAN+rVV10": {"on_each_member's_sign": {"agree": 2, "disagree": 0}, "on_each_pair's_order": {"agree": 1, "disagree": 0}, "mean_difference": -0.0625, "mean_absolute_difference_as_percent_of_the_mean_size": 10.3, "mean_absolute_difference_in_changes_between_members_as_percent_of_their_mean_size": 13.3}, "PBEsol against r²SCAN+rVV10": {"on_each_member's_sign": {"agree": 2, "disagree": 0}, "on_each_pair's_order": {"agree": 1, "disagree": 0}, "mean_difference": 0.006, "mean_absolute_difference_as_percent_of_the_mean_size": 7.9, "mean_absolute_difference_in_changes_between_members_as_percent_of_their_mean_size": 16.1}, "LDA against r²SCAN+rVV10": {"on_each_member's_sign": {"agree": 2, "disagree": 0}, "on_each_pair's_order": {"agree": 1, "disagree": 0}, "mean_difference": -0.207, "mean_absolute_difference_as_percent_of_the_mean_size": 34.2, "mean_absolute_difference_in_changes_between_members_as_percent_of_their_mean_size": 17.8}, "one-shot HSE06 against r²SCAN+rVV10": {"on_each_member's_sign": {"agree": 2, "disagree": 0}, "on_each_pair's_order": {"agree": 1, "disagree": 0}, "mean_difference": -0.016, "mean_absolute_difference_as_percent_of_the_mean_size": 14.6, "mean_absolute_difference_in_changes_between_members_as_percent_of_their_mean_size": 29.6}}}, {"quantity": "the film's energy over the compound's usual crystal, against free H2O at 0 K, in meV per cation", "methods_and_checks": ["Single points, in VASP unless another code is named, on r²SCAN+rVV10 structures that the learned potential PET-MAD searched, at 0 K with static nuclei. One-shot HSE06 is HSE06's energy and levels on r²SCAN+rVV10's orbitals, without self-consistency. r²SCAN+rVV10's adsorption energies of water, with no vibrations, against 10 heats measured on oxides' powders: 39% off on average (our mark is 25%), and 10 are too large in size; the changes between them are 59% off (mark 50%), and 26 of 33 go the right way. This missed our marks. r²SCAN+rVV10's adsorption energies of water and ammonia, with no vibrations, against 6 from thermal desorption off single faces of TiO2 and MgO: 24% off on average (our mark is 25%), and 5 are too large in size; the changes between them are 40% off (mark 50%), and 6 of 6 go the right way. This met our marks. r²SCAN+rVV10's surface energies with water, against 7 measured on powders: 62% off on average (our mark is 25%), and 0 are too large in size; the changes between them are 92% off (mark 50%), and 13 of 17 go the right way. This missed our marks. A search with twice the effort, from another seed, found a lower form, by over 0.02 J/m², in 3 of 34 films with an ending or moved ions that keep their phase. The largest gain was 0.09 J/m², or 8% of their mean surface energy. The records give the forms so found, but a film with no such start may have missed as much."], "members": [{"member": "n = 3", "r²SCAN+rVV10": -87.4, "r²SCAN": -116.2, "PBEsol": -99.2, "LDA": -131.1, "one-shot HSE06": -117.1}, {"member": "n = 5", "r²SCAN+rVV10": -256.7, "r²SCAN": -263.3, "PBEsol": -241.2, "LDA": -330.5, "one-shot HSE06": -236.3}], "agreement": {"margin": 3.0, "all methods": {"on_each_member's_sign": {"agree": 2, "disagree": 0}, "on_each_pair's_order": {"agree": 1, "disagree": 0}}, "r²SCAN against r²SCAN+rVV10": {"on_each_member's_sign": {"agree": 2, "disagree": 0}, "on_each_pair's_order": {"agree": 1, "disagree": 0}, "mean_difference": -17.7, "mean_absolute_difference_as_percent_of_the_mean_size": 10.3, "mean_absolute_difference_in_changes_between_members_as_percent_of_their_mean_size": 13.1}, "PBEsol against r²SCAN+rVV10": {"on_each_member's_sign": {"agree": 2, "disagree": 0}, "on_each_pair's_order": {"agree": 1, "disagree": 0}, "mean_difference": 1.85, "mean_absolute_difference_as_percent_of_the_mean_size": 7.9, "mean_absolute_difference_in_changes_between_members_as_percent_of_their_mean_size": 16.1}, "LDA against r²SCAN+rVV10": {"on_each_member's_sign": {"agree": 2, "disagree": 0}, "on_each_pair's_order": {"agree": 1, "disagree": 0}, "mean_difference": -58.8, "mean_absolute_difference_as_percent_of_the_mean_size": 34.1, "mean_absolute_difference_in_changes_between_members_as_percent_of_their_mean_size": 17.8}, "one-shot HSE06 against r²SCAN+rVV10": {"on_each_member's_sign": {"agree": 2, "disagree": 0}, "on_each_pair's_order": {"agree": 1, "disagree": 0}, "mean_difference": -4.65, "mean_absolute_difference_as_percent_of_the_mean_size": 14.6, "mean_absolute_difference_in_changes_between_members_as_percent_of_their_mean_size": 29.6}}}, {"quantity": "the film's gap, in eV", "methods_and_checks": ["Single points, in VASP unless another code is named, on r²SCAN+rVV10 structures that the learned potential PET-MAD searched, at 0 K with static nuclei. One-shot HSE06 is HSE06's energy and levels on r²SCAN+rVV10's orbitals, without self-consistency. The crystals' ionisation energies in HSE06, one-shot or self-consistent, against 9 from photoemission on oxides and GaN: 7% off on average (our mark is 10%), and 3 are too large in size; the changes between them are 71% off (mark 50%), and 24 of 27 go the right way. This missed our marks. A search with twice the effort, from another seed, found a lower form, by over 0.02 J/m², in 3 of 34 films with an ending or moved ions that keep their phase. The largest gain was 0.09 J/m², or 8% of their mean surface energy. The records give the forms so found, but a film with no such start may have missed as much. With hydrogen on the faces, the levels depend on which of several nearly tied arrangements is lowest. In 33 of our first 94 watered films with several forms, those within 0.1 eV of each other differed by over 0.5 eV in the vacuum's step, and by up to 1.9 eV, or 30% of an ionisation energy. One-shot gaps are wider than self-consistent ones by 10% in TiO2, 32% in CeO2, and within 5% of them in our other compounds that had both."], "members": [{"member": "n = 3", "r²SCAN+rVV10": 4.26, "one-shot HSE06": 5.18}, {"member": "n = 5", "r²SCAN+rVV10": 4.29, "one-shot HSE06": 5.52}], "agreement": {"margin": 0.05, "one-shot HSE06 against r²SCAN+rVV10": {"on_each_member's_sign": {"agree": 2, "disagree": 0}, "on_each_pair's_order": {"agree": 0, "disagree": 0, "too_close_to_tell": 1}, "mean_difference": 1.07, "mean_absolute_difference_as_percent_of_the_mean_size": 25.1, "mean_absolute_difference_in_changes_between_members_as_percent_of_their_mean_size": null}}}, {"quantity": "the crystal's ionisation energy through the film's faces, as their mean, in eV", "methods_and_checks": ["Single points, in VASP unless another code is named, on r²SCAN+rVV10 structures that the learned potential PET-MAD searched, at 0 K with static nuclei. One-shot HSE06 is HSE06's energy and levels on r²SCAN+rVV10's orbitals, without self-consistency. The crystals' ionisation energies in HSE06, one-shot or self-consistent, against 9 from photoemission on oxides and GaN: 7% off on average (our mark is 10%), and 3 are too large in size; the changes between them are 71% off (mark 50%), and 24 of 27 go the right way. This missed our marks. A search with twice the effort, from another seed, found a lower form, by over 0.02 J/m², in 3 of 34 films with an ending or moved ions that keep their phase. The largest gain was 0.09 J/m², or 8% of their mean surface energy. The records give the forms so found, but a film with no such start may have missed as much. With hydrogen on the faces, the levels depend on which of several nearly tied arrangements is lowest. In 33 of our first 94 watered films with several forms, those within 0.1 eV of each other differed by over 0.5 eV in the vacuum's step, and by up to 1.9 eV, or 30% of an ionisation energy. One-shot gaps are wider than self-consistent ones by 10% in TiO2, 32% in CeO2, and within 5% of them in our other compounds that had both."], "members": [{"member": "n = 3", "r²SCAN+rVV10": 5.36, "one-shot HSE06": 6.08}, {"member": "n = 5", "r²SCAN+rVV10": 5.76, "one-shot HSE06": 6.48}], "agreement": {"margin": 0.05, "one-shot HSE06 against r²SCAN+rVV10": {"on_each_member's_sign": {"agree": 2, "disagree": 0}, "on_each_pair's_order": {"agree": 1, "disagree": 0}, "mean_difference": 0.72, "mean_absolute_difference_as_percent_of_the_mean_size": 12.9, "mean_absolute_difference_in_changes_between_members_as_percent_of_their_mean_size": 0.0}}}, {"quantity": "the energy of the change from the bare film, against free H2O at 0 K, in eV for each (H2O taken up)", "methods_and_checks": ["Single points, in VASP unless another code is named, on r²SCAN+rVV10 structures that the learned potential PET-MAD searched, at 0 K with static nuclei. One-shot HSE06 is HSE06's energy and levels on r²SCAN+rVV10's orbitals, without self-consistency. r²SCAN+rVV10's adsorption energies of water, with no vibrations, against 10 heats measured on oxides' powders: 39% off on average (our mark is 25%), and 10 are too large in size; the changes between them are 59% off (mark 50%), and 26 of 33 go the right way. This missed our marks. r²SCAN+rVV10's adsorption energies of water and ammonia, with no vibrations, against 6 from thermal desorption off single faces of TiO2 and MgO: 24% off on average (our mark is 25%), and 5 are too large in size; the changes between them are 40% off (mark 50%), and 6 of 6 go the right way. This met our marks. r²SCAN+rVV10's surface energies with water, against 7 measured on powders: 62% off on average (our mark is 25%), and 0 are too large in size; the changes between them are 92% off (mark 50%), and 13 of 17 go the right way. This missed our marks. A search with twice the effort, from another seed, found a lower form, by over 0.02 J/m², in 3 of 34 films with an ending or moved ions that keep their phase. The largest gain was 0.09 J/m², or 8% of their mean surface energy. The records give the forms so found, but a film with no such start may have missed as much."], "members": [{"member": "n = 3", "r²SCAN+rVV10": -2.051, "r²SCAN": -1.942, "PBEsol": -1.756, "LDA": -2.023, "one-shot HSE06": -1.835}, {"member": "n = 5", "r²SCAN+rVV10": -1.637, "r²SCAN": -1.518, "PBEsol": -1.394, "LDA": -1.692, "one-shot HSE06": -1.387}], "agreement": {"margin": 0.03, "all methods": {"on_each_member's_sign": {"agree": 2, "disagree": 0}, "on_each_pair's_order": {"agree": 1, "disagree": 0}}, "r²SCAN against r²SCAN+rVV10": {"on_each_member's_sign": {"agree": 2, "disagree": 0}, "on_each_pair's_order": {"agree": 1, "disagree": 0}, "mean_difference": 0.114, "mean_absolute_difference_as_percent_of_the_mean_size": 6.2, "mean_absolute_difference_in_changes_between_members_as_percent_of_their_mean_size": 2.4}, "PBEsol against r²SCAN+rVV10": {"on_each_member's_sign": {"agree": 2, "disagree": 0}, "on_each_pair's_order": {"agree": 1, "disagree": 0}, "mean_difference": 0.269, "mean_absolute_difference_as_percent_of_the_mean_size": 14.6, "mean_absolute_difference_in_changes_between_members_as_percent_of_their_mean_size": 12.6}, "LDA against r²SCAN+rVV10": {"on_each_member's_sign": {"agree": 2, "disagree": 0}, "on_each_pair's_order": {"agree": 1, "disagree": 0}, "mean_difference": -0.0135, "mean_absolute_difference_as_percent_of_the_mean_size": 2.3, "mean_absolute_difference_in_changes_between_members_as_percent_of_their_mean_size": 20.0}, "one-shot HSE06 against r²SCAN+rVV10": {"on_each_member's_sign": {"agree": 2, "disagree": 0}, "on_each_pair's_order": {"agree": 1, "disagree": 0}, "mean_difference": 0.233, "mean_absolute_difference_as_percent_of_the_mean_size": 12.6, "mean_absolute_difference_in_changes_between_members_as_percent_of_their_mean_size": 8.2}}}, {"quantity": "the mean surface stress, in N/m", "methods_and_checks": ["Single points, in VASP unless another code is named, on r²SCAN+rVV10 structures that the learned potential PET-MAD searched, at 0 K with static nuclei. One-shot HSE06 is HSE06's energy and levels on r²SCAN+rVV10's orbitals, without self-consistency. It hasn't been checked against measurements. A search with twice the effort, from another seed, found a lower form, by over 0.02 J/m², in 3 of 34 films with an ending or moved ions that keep their phase. The largest gain was 0.09 J/m², or 8% of their mean surface energy. The records give the forms so found, but a film with no such start may have missed as much."], "members": [{"member": "n = 3", "r²SCAN+rVV10": 0.34}, {"member": "n = 5", "r²SCAN+rVV10": 1.02}]}]}